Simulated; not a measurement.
{"formula": "CuSe2", "space_group": "Pa-3", "property": "phonon-limited electrical resistivity", "method": {"name": "Harmonic phonons and their coupling to the electrons by linear response in r²SCAN, without spin–orbit coupling, and then the Boltzmann equation, whose result our own script scales to the converged plasma energy", "program": "dft", "known_error": "In our tests it gave 0.35 to 1.6 times the measured resistivities of 37 compounds, and typically 0.85 times."}, "notes": ["The mesh of phonons stands for a supercell 12 Å wide. The electrons' smearing of 0.4 eV, with which the phonons were calculated, can hide a weak charge-density wave. For the sums over the Fermi surface, the phonons and their coupling were interpolated onto a much denser mesh.", "The wire is a square one along an edge of the cubic cell, whose walls scatter every electron diffusely. Wires in other directions may differ: in our two tests on cubic metals, they gave up to 7% more in NiAl, and about twice as much in ReO₃.", "In our tests on 20 superconductors, λ in r²SCAN was typically 1.5 times the value inferred from experiment.", "The remaining notes are on the crystal's structure and ground state.", "The measured crystal that matches it was made under high pressure, and may be only metastable at normal pressure.", "A real form can lie above another if it is made at high pressure or temperature. DFT can also misrank two forms, as r²SCAN puts rutile above anatase, and hcp Co above bcc."], "caution": "The crystal's structure or ground state is in some doubt; see the notes after the results.", "structure": {"cell": {"a": 6.132}, "sites": [["Cu", "4a", 0, 0, 0], ["Se", "8c", 0.3901, 0.3901, 0.3901]], "relaxed_in": "r²SCAN", "starting_structure": "a measured one from the Crystallography Open Database"}, "values": {"resistivity_300K_microohm_cm": 55, "resistivity_rise_300K_percent_per_K": 0.35, "resistivity_77K_microohm_cm": 11, "resistivity_of_8nm_wire_along_best_of_three_axes_300K_microohm_cm": 68, "current_weighted_mean_free_path_300K_nm": 3.3, "drude_lifetime_300K_fs": 6.2, "electronic_thermal_conductivity_by_wiedemann_franz_300K_W_per_m_K": 13, "plasma_energy_eV": 3.8, "root_mean_square_fermi_speed_1e6_m_per_s": 0.43, "states_of_both_spins_at_fermi_level_per_eV_per_atom": 0.58, "electron_phonon_coupling_lambda": 0.61, "transport_electron_phonon_coupling": 0.67, "phonon_energy_below_which_half_of_the_transport_coupling_lies_meV": 11, "phonon_energy_below_which_half_of_the_resistivity_at_77K_lies_meV": 10}, "measured": ["Measured on CuSe2 (phase not stated): plasma energy 5.4 eV (approximate, free-carrier part with interband transitions removed, reflectivity Drude-oscillator fit)."], "ground_state": {"method": "r²SCAN", "program": "dft", "energy_above_hull_meV_per_atom": 9, "magnetic_order": "none"}, "notes_on_the_results": {"notes": ["In μΩ cm, the resistivity is 1207 times the transport coupling, λ_tr, over the square of the plasma energy in eV, times 0.98 for how fully 300 K excites the phonons, and times 0.99 for the rest: the current favours the states that scatter least, and the bands change within kT of the Fermi level. The rise with temperature and the value at 77 K are by Ziman's formula, which at 77 K lay 10 to 80% above the full Boltzmann equation in our tests.", "The mean free path isn't scaled to the converged plasma energy, and its convergence with the mesh for the Fermi surface wasn't checked. With an eighth of the points on the mesh for the Fermi surface, the resistivity comes out 6% lower, and the wire's differs by 1%. That is usually mostly the coarser mesh's own error, and no error bar. The full mesh's density of states is within 3% of the converged one. The phonons' own mesh wasn't refined.", "The remaining notes are on the crystal's structure and ground state.", "Another structure of this formula, a measured one (COD 4105298) in space group Pnnm, lies 6 meV per atom below the crystal."]}, "run_times": {"this_property": ["r²SCAN single point, 2 runs (12 atoms): 12 s (432 k-points) and 27 s (54 k-points) on 4 vCPUs (AMD EPYC).", "r²SCAN relaxation (12 atoms, 250 k-points, 2 steps): 17 s on 4 vCPUs (Intel Xeon 6975P-C).", "r²SCAN DFPT electron–phonon coupling with its ground state, Boltzmann resistivity and Eliashberg equations (12 atoms, 6×6×6 k-mesh, 2×2×2 q-mesh, 14×14×14 fine k- and q-mesh): 30 min on 60 vCPUs (AMD EPYC).", "Together these used 30 vCPU-hours."]}}